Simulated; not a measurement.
{"formula": "Na2PaHfSe4", "space_group": "P2/m", "property": "magnetic ground state among collinear orders", "method": {"name": "r²SCAN", "program": "dft", "known_error": "On compounds of Ce, Yb and the actinides in our tests, it told rightly whether a magnet has a net moment or is an antiferromagnet in 29 of 41, and gave moments to 30 of 43 that have no magnetic order. Its competing phases and elements may have used any of our builds. Put on one zero, their energies agreed within 0.13 meV per atom in nine of ten, but about one magnetic run in fifty ended in another state."}, "notes": ["The moments are spins alone, and a site's is that within a sphere whose radius is about 0.4 of its atom's shortest bond.", "The values with spin–orbit coupling rest on a further run, with no atom moved and the spins started along c. All the others leave it out.", "Few compounds of Pa have been made, so a missing competing phase is likelier than usual.", "A partly filled 5f shell has several states in r²SCAN, and a calculation can end in one that is up to 0.1 eV per atom above the lowest, with another gap and another ranking of the magnetic orders. In our tests, r²SCAN's volumes for metals with moments on uranium, plutonium or americium ran from 6% too small to 15% too large.", "DFT can miss strong correlation in the 5f bands of protactinium, so the real states at the Fermi level may be quite different.", "r²SCAN can give a metal moments that are too large, or that the real one lacks, and can choose the wrong order."], "caution": "Some of these results are doubtful; see the notes after them.", "structure": {"cell": {"a": 6.852, "b": 3.91, "c": 7.494, "beta": 107.14}, "sites": [["Na", "1a", 0, 0, 0], ["Na", "1e", 0.5, 0.5, 0], ["Pa", "1f", 0, 0.5, 0.5], ["Hf", "1g", 0.5, 0, 0.5], ["Se", "2m", 0.2627, 0, 0.7395], ["Se", "2n", 0.2737, 0.5, 0.2741]], "relaxed_in": "r²SCAN", "starting_structure": "a calculated one from the Alexandria database"}, "values": {"magnetic_order": "antiferromagnetic", "kind_of_order_is_decided_in_this_method": false, "net_moment_μB_per_formula_unit": 0.0, "site_moments_μB": {"Pa": [1.2, -1.2], "Hf": [0.27, -0.27]}, "with_spin_orbit": {"sizes_of_spin_moments_μB": {"Pa": 1.11, "Hf": 0.27}}, "without_it_on_the_same_k_points": {"sizes_of_spin_moments_μB": {"Pa": 1.21, "Hf": 0.28}}, "list_of_orders": [{"order": "parallel spins", "energy_meV_per_magnetic_atom": 0}, {"order": "the ground state's order (spins opposed in none of the Pa–Pa pairs at 3.91 Å, none at 6.85 Å and all at 7.49 Å)", "energy_meV_per_magnetic_atom": 1.1}, {"order": "spins opposed in none of the Pa–Pa pairs at 3.91 Å, all at 6.85 Å and none at 7.49 Å", "energy_meV_per_magnetic_atom": 64}, {"order": "spins opposed in none of the Pa–Pa pairs at 3.91 Å, all at 6.85 Å and half at 7.49 Å", "energy_meV_per_magnetic_atom": 67}, {"order": "spins opposed in all of the Pa–Pa pairs at 3.91 Å, all at 6.85 Å and none at 7.49 Å", "energy_meV_per_magnetic_atom": 102}]}, "ground_state": {"method": "r²SCAN", "program": "dft", "energy_above_hull_meV_per_atom": 70}, "notes_on_the_results": {"notes": ["By their coarse meshes of k-points, the list's energies can be several meV off.", "The moments on protactinium are the spins alone, without the orbital moment, which opposes the spin and is usually as large or larger. The real moments on protactinium, and their order, may be quite different, and in many such metals they vanish.", "The magnetic order is undecided, since the lowest states are too close to rank with confidence. One of them has a net moment of 2.3 μB per formula unit, and the values are for another. Spins are parallel out to 6.85 Å, and opposed in all of the Pa–Pa pairs at 7.49 Å and in none at 7.82 Å. The spins form alternating (001) layers, 7.2 Å apart.", "This is the lowest state found from 11 collinear starts. The list's distances and energies, per Pa, are from rougher runs with fewer k-points, on the structure relaxed from parallel spins. With the full k-points, and relaxed only where that promised a gain, this state lies 3.9 meV per Pa below parallel spins. Relaxing this order promised next to no gain, so its structure is the one to which the parallel start relaxed. The list leaves out further states, from +70 up."]}}